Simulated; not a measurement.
{"formula": "V2OF7", "space_group": "Pc", "property": "magnetic ordering temperature, exchange couplings and magnons", "method": {"name": "r²SCAN+U+rVV10 (U = 1 eV on V) fit to collinear orders' energies, with a classical Monte Carlo", "program": "The DFT code and UppASD 6.0.2", "known_error": "On oxides and fluorides with a U it was mostly too low, and came within a quarter of the measured ordering temperature for 7 of 9 in our first test but only 1 of 11 in a second, where it gave 0.1 to 2 times the measured one, and it was far too high for a ferromagnetic iodide."}, "notes": ["These values belong to the calculated collinear order, which may well not be the real one, and another order would have others.", "The couplings are from the energies of collinear orders, with the relaxed crystal held. 17 runs were made, in cells of up to 40 atoms. The k-meshes have 24 to 48 points.", "The Curie–Weiss temperature is much rougher than an ordering temperature, and can have the wrong sign where couplings compete.", "A coupling's neighbours are the number of such pairs that an atom of its first site has, on average.", "With the same couplings, quantum spins S would have mean-field and Curie–Weiss temperatures (S + 1)/S times as large as these classical ones.", "With a U the couplings and magnons may still be too strong. Classical spins order too low, which can hide that in the temperature.", "An element's sites are numbered as they come in the structure.", "The remaining notes are on the crystal's structure and ground state.", "In our tests on five chlorides and bromides, the gap in r²SCAN with a U was up to 1.5 eV too narrow. We have tested no fluoride, whose gap may be several eV too narrow.", "r²SCAN+U+rVV10 can choose the wrong magnetic order, or give one to a crystal that really has none.", "A U can give moments to a compound with one d electron that really has none, as it does the metal SrVO₃, and VO₂, whose ions really pair."], "caution": "The crystal's structure or ground state is in some doubt; see the notes after the results.", "values": {"curie_temperature_K": 1.3, "mean_field_temperature_K": 1.9, "curie_weiss_temperature_K": 1.9, "model_keeps_the_order": true, "magnon_bandwidth_meV": 1.9, "spin_wave_stiffness_meV_Å2": 3.6, "exchange_stiffness_pJ_per_m": 0.01, "mean_spins_with_what_they_induce_μB": {"V2": 1.0}, "chief_couplings": [{"pair": "V2–V2", "distance_Å": 4.67, "neighbours": 2, "J_meV": 0.08}, {"pair": "V2–V2", "distance_Å": 4.87, "neighbours": 2, "J_meV": 0.12}, {"pair": "V2–V2", "distance_Å": 5.31, "neighbours": 2, "J_meV": 0.02}, {"pair": "V2–V2", "distance_Å": 6.06, "neighbours": 2, "J_meV": 0.03}, {"pair": "V2–V2", "distance_Å": 6.24, "neighbours": 2, "J_meV": -0.01}, {"pair": "V2–V2", "distance_Å": 7.21, "neighbours": 2, "J_meV": 0.0}, {"pair": "V2–V2", "distance_Å": 7.34, "neighbours": 2, "J_meV": 0.0}]}, "structure": {"cell": {"a": 5.314, "b": 4.867, "c": 9.236, "beta": 105.73}, "sites": [["V", "2a", 0, 0.0574, 0], ["V", "2a", 0.3725, 0.5691, 0.2429], ["O", "2a", 0.2529, 0.086, 0.6118], ["F", "2a", -0.2243, -0.0207, 0.0968], ["F", "2a", 0.1577, 0.2484, 0.8625], ["F", "2a", 0.0589, 0.5898, 0.6032], ["F", "2a", 0.3893, 0.286, 0.3561], ["F", "2a", 0.5411, 0.4768, 1.117], ["F", "2a", 0.6638, 0.2646, 0.8633], ["F", "2a", 0.9055, 0.1966, 0.3666]], "relaxed_in": "r²SCAN+U+rVV10 (U = 1 eV on V)", "starting_structure": "a calculated one from the Alexandria database"}, "ground_state": {"method": "r²SCAN+U+rVV10", "program": "dft", "energy_above_hull_meV_per_atom": 26, "magnetic_order": "ferromagnetic", "kind_of_order_is_decided_in_this_method": false}, "notes_on_the_results": {"notes": ["They are fitted to E = −Σ J e·e over pairs of unit vectors, so a positive J favours parallel spins. There are 7 couplings, out to 7.3 Å, which take in those of longer bonds. The fit has no separate term for 2 bonds within that reach, the shortest at 7.21 Å, so their couplings are either missing or taken in by others. The fit misses the energies by 0.00 meV per spin, where those energies span 0.46 meV per spin.", "All of one atom's couplings add up to: V2 +0.48 meV.", "In the model this order is stable against every small turn, so no spiral, canting or other order lies lower.", "The magnons are from linear spin-wave theory without anisotropy. Their stiffness is the geometric mean of three principal values that run from 2.2 to 5.5 meV Å².", "The remaining notes are on the crystal's structure and ground state.", "The crystal's relaxation moved far from the starting structure.", "The crystal's strongest bonds, judged by their lengths, formed chains before its relaxation, and now form a three-dimensional network.", "The magnetic order is undecided, since the lowest states are too close to rank with confidence.", "The gap depends on the order: in r²SCAN+U+rVV10 and on the same k-points, another state, with opposed spins and no net moment, has a gap that is 0.07 eV wider."]}, "run_times": {"this_property": ["r²SCAN+U+rVV10 single point, 17 runs (spin-polarised): from 13 s (20 atoms, 48 k-points) to 55 s (40 atoms, 24 k-points) on 16 vCPUs, summing to 8.8 min.", "UppASD, classical Heisenberg Monte Carlo temperature scan with the model's ground state and spin waves (2 spins and 14 couplings per cell, supercells of some thousands of spins): 16 s on 16 vCPUs (AMD EPYC).", "Together these used 2.4 vCPU-hours."]}}